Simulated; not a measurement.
{"material": "amorphous Si₄₂Y₃₀Al₂₈ oxynitride with 11% N", "family": "silicate, aluminate and oxynitride glasses", "design": {"Al": 28, "Mg": 0, "Sr": 0, "La": 0, "Y": 30, "Sc": 0, "Ta": 0, "Ti": 0, "nitrogen": 11}, "nominal_atomic_percent": {"Si": 16.02, "Y": 11.45, "Al": 10.68, "O": 55.04, "N": 6.8}, "method": "A learned potential (a NEP fitted to r²SCAN) cooled 16 melts of about 401 atoms from 3713 K at 7 K/ps in LAMMPS. Anions were kept from pairing in the melts, and any percentage of N in the name is of the anions. The densities and neighbours are the potential's, at 300 K, over the 16 that stayed amorphous. The mean coordination counts the anions around a cation, which lie within 2.4 Å of Al, 2.1 Å of Si and 3 Å of Y, or 0.1 Å more for nitrogen. The neighbours are counted in the same way. The rest are means over small cells, which the potential quenched faster. r²SCAN in the DFT code relaxed the atoms without spin, in a cell whose volume the potential had set, and HSE06 was run on the result. A gap lies between a cell's highest filled and lowest empty levels at Γ, so tail and defect states count. The formation energy is from the elements' crystals and O₂ and N₂ molecules, with no correction. The quench is many orders of magnitude faster than any real melt's, and the glass has no hydrogen or pores, so a deposited film may be denser or lighter. This composition may crystallise, unmix or lose nitrogen when it is really melted.", "check_against_measurements": {"summary": "This method's density was compared with 56 measurements on bulk silicate, aluminate and oxynitride glasses, of which 23 were new after the potential's last refit. It was 4% low on average and 11% low at worst, in the only glass with Ta, and a change between two glasses was off by 3.7% (root mean square). Only one glass had Ti, and every one with nitrogen also had Mg, Sr, Sc, Y or La. The number density is the same quantity over the known mean mass, so it has the same errors. No deposited film was compared, and nor was any gap, formation energy or coordination number.", "properties": {"density": {"bar": "met", "least_change_taken_as_resolved": "8%"}, "number density": {"bar": "met", "least_change_taken_as_resolved": "8%"}}}, "density_g_per_cm3": {"mean": 3.504, "standard_error": 0.008}, "atoms_per_nm3": {"mean": 77.264, "standard_error": 0.199}, "mean_coordination": {"mean": 4.854, "standard_error": 0.011}, "formation_energy_ev_per_atom": {"mean": -3.023, "standard_error": 0.009}, "r2scan_gap_ev": {"mean": 4.01, "standard_error": 0.107}, "hse06_gap_ev": {"mean": 4.938, "standard_error": 0.111}, "each_glass_density_g_per_cm3": [3.537, 3.475, 3.516, 3.435, 3.562, 3.522, 3.497, 3.486, 3.483, 3.556, 3.523, 3.492, 3.526, 3.471, 3.475, 3.516], "neighbours": {"Al": {"O": {"number": 3.777, "distance_angstrom": 1.802}, "N": {"number": 0.452, "distance_angstrom": 1.881}}, "Si": {"O": {"number": 3.197, "distance_angstrom": 1.643}, "N": {"number": 0.809, "distance_angstrom": 1.716}}, "Y": {"O": {"number": 6.146, "distance_angstrom": 2.381}, "N": {"number": 0.478, "distance_angstrom": 2.512}}}, "small_cells": {"asked": 6, "relaxed": 6, "with_hse06": 6, "whose_relaxation_ended_early": 0, "with_crystalline_order": 0}, "run_times": ["a learned potential's quench at 7 K/ps in LAMMPS, 4 melts to a run, 4 runs (401 atoms): 3,252 to 3,910 s each on 4 vCPUs (AMD EPYC, Intel Xeon).", "a learned potential's quench of 6 small cells in LAMMPS (79 atoms): 222 s on 4 vCPUs (AMD EPYC).", "r²SCAN relaxation, 6 runs (76 to 81 atoms): 20 to 32 s each on 16 vCPUs (AMD EPYC, Intel Xeon).", "r²SCAN single point, 6 runs (76 to 81 atoms): 5 to 27 s each on 16 vCPUs (AMD EPYC, Intel Xeon).", "HSE06 single point, 6 runs (76 to 81 atoms): 13 to 36 s each on 16 vCPUs (AMD EPYC, Intel Xeon)."]}